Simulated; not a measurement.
{"formula": "Ti2Ga3", "space_group": "Fdd2", "property": "plasma frequency and Fermi velocity", "method": {"name": "r²SCAN", "program": "The DFT code and BoltzTraP2 26.3.1", "known_error": "In our tests on 28 metals, its plasma frequencies missed the measured ones by 13% in the median and were mostly too high, most of all in the magnets Fe and FeSn, at 1.7 and 2.6 times the measured."}, "notes": ["BoltzTraP2 interpolated the bands from 254 irreducible k-points. The sums over the Fermi surface are at 300 K, without spin–orbit coupling. The plasma frequency is Drude's, unscreened. All electrons are taken to have one mean free path λ, which isn't calculated. Correlations that make electrons heavier are left out."], "structure": {"cell": {"a": 9.095, "b": 13.013, "c": 5.257}, "sites": [["Ti", "16b", 0.061, 0.1973, 0], ["Ga", "8a", 0, 0, 0.1092], ["Ga", "16b", 0.0651, 0.1115, 0.5154]], "relaxed_in": "r²SCAN", "starting_structure": "a calculated one from the Alexandria database"}, "values": {"plasma_frequency_eV": 3.18, "rms_fermi_velocity_1e5_m_per_s": 3.5, "resistivity_times_mean_free_path_1e-16_ohm_m2": 18.1, "lowest_plasma_frequency_eV": 2.59, "highest_plasma_frequency_eV": 3.82, "resistivity_times_mean_free_path_along_best_axis_1e-16_ohm_m2": 13.1, "resistivity_times_mean_free_path_along_worst_axis_1e-16_ohm_m2": 24.6}, "ground_state": {"method": "r²SCAN", "program": "dft", "energy_above_hull_meV_per_atom": 8, "magnetic_order": "none"}, "notes_on_the_results": {"notes": ["The plasma frequency is 3.82 eV along c, 3.00 along a and 2.59 along b, with a root mean square of 3.18. On their own k-mesh, these sums have 0.49 states per eV and atom at the Fermi level.", "The resistivity times λ is 13.1 × 10⁻¹⁶ Ω m² along c, 20.3 along a and 24.6 along b, with a harmonic mean of 18.1.", "The remaining notes are on the crystal's structure and ground state.", "The crystal lies 8 meV per atom above another structure of this formula, a measured one (COD 1522704) in space group P4/m."]}, "run_times": {"this_property": ["r²SCAN single point with band energies, 3 runs (10 atoms, 300 k-points): from 10 s (bands at 96 k-points) to 22 s (bands at 320 k-points) on 16 vCPUs (AMD EPYC), summing to 48 s.", "BoltzTraP2, band interpolation and Boltzmann transport, 2 runs (10 atoms): 3 s (5 bands, 96 irreducible k-points) and 3 s (6 bands, 254 irreducible k-points) on 4 vCPUs (Intel Xeon).", "Together these used 13 vCPU-minutes."]}}